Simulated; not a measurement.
{"formula": "BaPd2Sn2", "space_group": "C2/m", "property": "optical response and colour of a metal", "method": {"name": "r²SCAN", "program": "dft", "known_error": "In our tests on 21 metals, its reflectance near 633 nm missed the measured one by 4 percentage points in the median, but by 19 to 28 in copper, TiN and AuAl₂, and in an earlier test by 38 in VN."}, "notes": ["The spectrum is that of independent particles, without local fields or spin–orbit coupling. The free electrons' damping isn't calculated, but taken as 0.1 eV. The transitions between bands are smeared by 0.1 eV, and their lifetimes, which would smooth peaks and dips, are left out.", "A reflectance is a flat surface's at normal incidence, and the colour is that of its mirror reflection in daylight. They and ε are means over polarisations. The film is free-standing and has that mean ε, and the sunlight is AM1.5G. The sphere is far smaller than the wavelength, and a value for a range is a mean over photon energy.", "The lowest plasmon is taken as the first energy at which ε₁ rises through zero with an ε₂ under 2, or under 5 if that zero is sharp. The strongest peak of energy loss can lie far higher. Over 8 eV ε₁ often grazes zero, so the plasmon can be many eV wide, and another zero could have counted. Its energy hasn't been tested against measurement."], "caution": "The crystal's structure or ground state is in some doubt; see the notes after the results.", "structure": {"cell": {"a": 11.585, "b": 4.746, "c": 4.94, "beta": 111.14}, "sites": [["Ba", "2a", 0, 0, 0], ["Pd", "4i", 0.2493, 0, 0.8135], ["Sn", "4i", 0.3518, 0, 0.3946]], "relaxed_in": "r²SCAN", "starting_structure": "a calculated one, made by putting other elements into a structure from the Materials Project or the Crystallography Open Database and relaxing it with the learned potential PET-OMat"}, "values": {"unscreened_plasma_energy_of_free_electrons_eV": 4.35, "least_unscreened_plasma_energy_over_polarisations_eV": 3.94, "polarisation_of_plasmon_and_onset": "in the direction in which the crystal conducts best", "lowest_plasmon_eV": 11.09, "interband_onset_eV": null, "reflectance_percent": {"450 nm": 38, "550 nm": 55, "633 nm": 59, "650 nm": 58}, "permittivity_at_633_nm": {"ε1": -6.3, "ε2": 14}, "interband_ε2": {"0.5 eV": 35, "0.75 eV": 23, "1 eV": 21, "1.25 eV": 22, "1.5 eV": 17, "2 eV": 13, "3 eV": 7.0, "5 eV": 6.9}, "plasmonic_quality_−ε1/ε2_at_633_nm": 0.44, "colour_CIELAB": {"L*": 78, "a*": 1, "b*": 18, "C*": 18}, "sunlight_absorbed_by_an_opaque_piece_percent": 43, "daylight_through_a_10_nm_film_percent": 41, "width_of_hyperbolic_range_eV": 0.0, "absorption_of_a_small_sphere_in_water_um2_per_um3": {"400 to 700 nm": 28, "700 to 1350 nm": 7.1}, "mean_interband_ε2_from_800_to_2500_nm": 23}, "ground_state": {"method": "r²SCAN", "program": "dft", "energy_above_hull_meV_per_atom": 7, "magnetic_order": "none"}, "notes_on_the_results": {"notes": ["The free electrons' plasma energy is 4.35 eV (4.7 along b, 4.4 at 6° from a and 3.9 nearly perpendicular to the ab plane). The plasmon is given for light polarised in the direction in which the crystal conducts best. That polarisation's ε₁ first rises through zero at 3.14 eV, but with an ε₂ of 6.3 that is too damped to count as a plasmon. The lowest zero that is sharp, or has little loss, is the plasmon at 11.09 eV.", "For light polarised in the direction in which the crystal conducts best, the ε₂ of the transitions between bands is already over 1 at 0.3 eV, the lowest energy that is looked at, so no onset is given. A clear window, in which it stays under 1 just above the plasmon, is looked for only where the plasmon lies under 5 eV.", "At 633 nm, depending on the polarisation, the reflectance runs from 55 to 63%, a contrast of 8 points.", "Between 0.5 and 5 eV, a small sphere of it in water absorbs with its most prominent peak at 2.40 eV, where its cross-section for each volume is 36 μm² per μm³ and ε is −1.8 + 5.0i for the polarisation that absorbs most. By 5 eV that cross-section has risen further, to 67. The sphere's plasmon needs ε₁ near −3.5 and a small ε₂.", "From 3.83 eV to 5.00 eV, ε₁ is negative for one polarisation and positive for another, and that is the widest of several such stretches. But to count as hyperbolic it has to be larger in size than ε₂ in both, and no such range is 0.05 eV wide. Within that stretch it comes nearest at 4.16 eV, where ε is −2.8 + 7.8i at 3° from c and 3.2 + 8.1i nearly perpendicular to the bc plane.", "The remaining notes are on the crystal's structure and ground state.", "The crystal lies 7 meV per atom above another structure of this formula, one from OQMD in space group P2_1/m."]}, "run_times": {"this_property": ["r²SCAN single point with independent-particle optics (5 atoms, 480 k-points, 240-point k-mesh for the optics, 90 bands, k·p interpolation between the k-points): 74 s on 4 vCPUs (AMD EPYC)."]}}